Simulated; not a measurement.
{"formula": "TiVMnFe", "space_group": "P4mm", "property": "magnetic ground state among collinear orders", "method": {"name": "r²SCAN", "program": "dft", "known_error": "On metals of V to Ni other than oxides and halides in our tests, it told rightly whether a magnet has a net moment or is an antiferromagnet in 82 of 96, made strong magnets' net moments 14% too large on average, and gave moments to 13 of 22 that have no magnetic order. Its competing phases and elements may have used any of our builds. Put on one zero, their energies agreed within 0.13 meV per atom in nine of ten, but about one magnetic run in fifty ended in another state."}, "notes": ["The moments are spins alone, and a site's is that within a sphere whose radius is about 0.4 of its atom's shortest bond.", "Moments that are too large can reverse the polarisation's sign, as they do in iron.", "r²SCAN puts the magnetic metals Cr, Fe and Co too low in energy beside many of their compounds, so one that has been made can seem unstable, most of all where that element is among its competing phases.", "In our tests r²SCAN made most magnetic metals' net moments too large, a few by over half. A weak moment can be several times too large, and even a large one may not be real."], "caution": "Some of these results are doubtful; see the notes after them.", "values": {"magnetic_order": "ferrimagnetic", "kind_of_order_is_decided_in_this_method": true, "net_moment_μB_per_formula_unit": 1.07, "magnetisation_T": 0.23, "site_moments_μB": {"Ti": -0.96, "V": -1.7, "Mn": 2.37, "Fe": 2.24}, "spin_polarisation_at_fermi_level_percent": -5, "list_of_orders": [{"order": "the ground state's order (spins opposed in all of the Fe–V pairs at 2.54 Å, all of the Fe–Ti pairs at 2.62 Å, none of the Fe–Fe pairs at 2.97 Å and none at 6.06 Å)", "energy_meV_per_magnetic_atom": 0}, {"order": "spins opposed in all of the Fe–V pairs at 2.54 Å, none of the Fe–Ti pairs at 2.62 Å, none of the Fe–Fe pairs at 2.97 Å and all at 6.06 Å (0.2 μB on Ti)", "energy_meV_per_magnetic_atom": 68}, {"order": "spins opposed in half of the Fe–Fe pairs at 2.97 Å and all at 6.06 Å (no moment on Ti, no moment on V, no moment on Mn and 0.9 μB on Fe)", "energy_meV_per_magnetic_atom": 136}]}, "structure": {"cell": {"a": 2.967, "c": 6.056}, "sites": [["Ti", "1a", 0, 0, 0], ["V", "1a", 0, 0, 0.5046], ["Mn", "1b", 0.5, 0.5, 0.2622], ["Fe", "1b", 0.5, 0.5, 0.7414]], "relaxed_in": "r²SCAN", "starting_structure": "a calculated one from the Alexandria database"}, "ground_state": {"method": "r²SCAN", "program": "dft", "energy_above_hull_meV_per_atom": 61}, "notes_on_the_results": {"notes": ["By their coarse meshes of k-points, the list's energies can be several meV off.", "The polarisation is averaged over about 0.1 eV, and is negative since it favours the minority spin.", "Spins are opposed in all of the Fe–V pairs at 2.54 Å and in all of the Mn–V pairs at 2.56 Å.", "This is the lowest state found from 39 collinear starts. The list's distances and energies, per V or Mn or Fe atom, are from rougher runs with fewer k-points, on the structure relaxed from parallel spins. Some spins of a parallel start turned over by themselves, so there is no relaxed parallel state to compare with. The list leaves out further states, from +137 up."]}}